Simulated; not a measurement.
{"formula": "CuGaO2", "space_group": "I-42d", "property": "relaxed structure and formation energy", "method": {"name": "r²SCAN", "program": "dft", "known_error": "On oxides and halides in our tests, it missed measured formation enthalpies by 0.07 eV per atom and volumes by 1% on average. Its competing phases and elements may have used any of our builds. Put on one zero, their energies agreed within 0.13 meV per atom in nine of ten, but about one magnetic run in fifty ended in another state."}, "notes": ["A learned potential took the relaxation's first steps, and DFT finished it. No distortion of lower symmetry was looked for, except any that an order of spins or orbitals brings, so the crystal may be unstable against one.", "The hull is built from a list of measured and predicted phases of these elements, in the same method. Most of those were relaxed by a learned potential and then loosely by DFT, which in a few left the potential's cell as it was.", "In our tests the cohesive energies of 22 transition metals missed by 0.4 eV per atom on average, and a compound carries its elements' errors in proportion.", "The formation energy is relative to fcc Cu, α-Ga and O₂ molecules.", "r²SCAN binds monovalent Cu in oxides too weakly against divalent Cu and the metal, by about 0.1 eV for each Cu atom in our test against measurement. So it makes Cu₂O unstable against CuO and Cu, though the real one is stable.", "r²SCAN puts Cu's and Ag's filled d levels too high, so such a compound's gap is typically 0.8 to 1.5 eV too narrow, and can close."], "caution": "Some of these results are doubtful; see the notes after them.", "structure": {"cell": {"a": 4.644, "c": 8.699}, "sites": [["Cu", "4a", 0, 0, 0], ["Ga", "4b", 0, 0, 0.5], ["O", "8d", 0.2946, 0.25, 0.125]], "relaxed_in": "r²SCAN", "before_relaxation": {"source": "a calculated one from the Open Quantum Materials Database", "space_group": "I-42d", "cell": {"a": 4.648, "c": 8.738}, "sites": [["Cu", "4a", 0, 0, 0], ["Ga", "4b", 0, 0, 0.5], ["O", "8d", 0.2919, 0.25, 0.125]]}}, "values": {"formation_energy_eV_per_atom": -1.333, "energy_above_hull_meV_per_atom": 176, "cohesive_energy_eV_per_atom": 4.44, "band_gap_eV": 0.0, "states_at_fermi_level_per_eV_per_atom": 0.18, "unenhanced_sommerfeld_coefficient_mJ_per_K2_per_mol_of_atoms": 0.42, "density_g_per_cm3": 5.85, "volume_Å3_per_atom": 11.73, "magnetic_order": "none", "dimensions_of_bonding": 3, "is_polar": false, "nearest_neighbours_Å": {"Ga–O": 1.85, "Cu–O": 2.1}, "neighbours": {"Cu": "4 O at 2.10 Å [CuO₄ tetrahedron, angles 106 to 118°]", "Ga": "4 O at 1.85 Å [GaO₄ tetrahedron]", "O": "2 Ga at 1.85 Å (118° apart) and 2 Cu at 2.10 Å"}, "shortest_distances_of_other_pairs_Å": {"Cu–Cu": 3.18, "Cu–Ga": 3.18, "Ga–Ga": 3.18}, "lowest_mixture_of_other_formulas": [{"formula": "Ga2O3", "space_group": "C2/m", "share_of_atoms": 0.625, "formation_energy_eV_per_atom": -2.087, "structure_is_from": "the Materials Project"}, {"formula": "CuO", "space_group": "C2/c", "share_of_atoms": 0.25, "formation_energy_eV_per_atom": -0.771, "structure_is_from": "the Materials Project"}, {"formula": "Cu", "share_of_atoms": 0.125}], "energy_above_that_mixture_meV_per_atom": 164}, "measured": ["Measured on CuGaO2 (R-3m): density 6.034 g/cm³ (X-ray).", "Measured on CuGaO2 (delafossite): optical gap 3.6 eV (direct absorption edge).", "Measured on CuGaO2 (phase not stated): optical gap 3.6 eV (direct absorption edge, at F and L points).", "Measured on GaCuO2 (R-3m): volume 11.32 Å³/atom (diffraction)."], "notes_on_the_results": {"notes": ["The states at the Fermi level are averaged over about 0.1 eV. Its bands overlap so little that this average may be what gives it most of them, so they and the Sommerfeld coefficient are only rough.", "Through its 4 O, Cu shares corners with 4 Cu (Cu–O–Cu 99°) and 8 Ga. Through its 4 O, Ga shares corners with 8 Cu and 4 Ga (Ga–O–Ga 118°).", "The crystal lies 176 meV per atom above another structure of this formula, one from the Materials Project in space group R-3m. That structure has a formation energy of −1.509 eV per atom and 10.9 Å³ per atom, and is listed with 4 atoms in its primitive cell. On its own mesh of k-points, that structure's gap is 1.3 eV in r²SCAN. The Materials Project or the COD lists a sample in that space group.", "No lower state came from starting with parallel or opposed spins.", "Any gap is under 0.05 eV, as the valence and conduction bands touch or nearly do. They are at most 0.01 eV apart."]}, "run_times": {"relaxation_and_ground_state": ["The learned potential PET-MAD, first guess at the structure, which DFT may not use (8 atoms): 13 s on 4 vCPUs (AMD EPYC).", "r²SCAN single point, 8 runs: from 5 s (8 atoms, 256 k-points, light settings) to 12 s (16 atoms, 100 k-points, spin-polarised, light settings) on 4 vCPUs (AMD EPYC), summing to 63 s.", "r²SCAN single point, 3 runs (16 atoms, 128 k-points, spin-polarised, light settings): 9 to 12 s each on 16 vCPUs (AMD EPYC), summing to 31 s.", "r²SCAN relaxation (8 atoms, 432 k-points, 5 steps): 15 s on 4 vCPUs (AMD EPYC).", "r²SCAN single point with band energies, 2 runs (8 atoms, 432 k-points): 7 s (bands at 14 k-points) and 12 s (bands at 212 k-points) on 4 vCPUs (AMD EPYC).", "r²SCAN single point with band energies (8 atoms, 432 k-points, bands at 660 k-points): 19 s on 16 vCPUs (AMD EPYC).", "Together these used 21 vCPU-minutes."]}}